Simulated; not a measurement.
{"formula": "Y10Ga3Sb3", "space_group": "P-62m", "property": "Mössbauer parameters", "of": {"nucleus": "121Sb"}, "method": {"name": "r²SCAN", "program": "dft", "known_error": "In our tests its isomer shifts missed 16 measured ones by 0.5 mm/s on average, and its quadrupole couplings missed 83 measured ones of various elements, three of them Sb's, by 10% in the median."}, "notes": ["The parameters are for atoms at rest. Velocities are for the γ ray of 37.13 keV. The coupling is eQVzz, for the ground level's tabulated quadrupole moment Q of −543 mb (Stone, IAEA, INDC(NDS)-0833, 2021).", "The hyperfine field rests on the calculated magnetic order, leaves out its orbital and dipolar parts, and isn't given as a value. At Sb in Pd₂MnSb it was 15% too large (Phys. Rev. C 13, OSTI 7362589).", "The isomer shift is against InSb, from the density at the nucleus by a straight line that is fitted to the measured shifts of 16 sites. In our tests that line put InSb itself at +0.47 mm/s, and not at zero. How well it ranks similar crystals hasn't been tested.", "Spin–orbit coupling is left out, which can move the gradients at and beside Sb. In our tests it moved some heavy elements' by next to nothing, and Bi's in Bi₂Se₃ by over half.", "The gradients are those of the magnetic state, whose order, uneven filling of the orbitals or slight distortion can give a site a gradient or an asymmetry that the structure's symmetry forbids."], "caution": "The crystal's structure or ground state is in some doubt; see the notes after the results.", "structure": {"cell": {"a": 8.756, "c": 6.529}, "sites": [["Y", "3f", 0.2408, 0, 0], ["Y", "3g", 0.7604, 0, 0.5], ["Y", "4h", "1/3", "2/3", 0.2399], ["Ga", "3f", 0.6069, 0, 0], ["Sb", "3g", 0.3967, 0, 0.5]], "relaxed_in": "r²SCAN", "starting_structure": "a calculated one from the Alexandria database"}, "values": {"sites": {"Sb": {"isomer_shift_mm_per_s": 1.59, "quadrupole_coupling_mm_per_s": -4.39, "Vzz_1e21_V_per_m2": 10.0, "asymmetry": 0.39, "Vzz_axis": "along c", "contact_hyperfine_field_T": null}}}, "ground_state": {"method": "r²SCAN", "program": "dft", "energy_above_hull_meV_per_atom": 2, "magnetic_order": "ferromagnetic", "kind_of_order_is_decided_in_this_method": false}, "notes_on_the_results": {"notes": ["At Sb the calculation gives a contact hyperfine field of −3.3 T, counted as positive along the crystal's net spin moment.", "By Löwdin's projections, Sb's valence shell holds 1.48 s and 3.86 p electrons, of which the p orbital along the axis of Vzz holds 1.24 electrons, and the two across it 1.31 each on average. These counts move charge from anions to cations, so they compare only between sites with like neighbours, and to about 0.03 electron. In our tests an imbalance of under 0.2 electron followed the gradient poorly. In a few test crystals an s electron was worth about −19 mm/s of shift, and a p electron +1.", "The remaining notes are on the crystal's structure and ground state.", "The magnetic order is undecided, since the lowest states are too close to rank with confidence. DFT often gives a metal weak moments that the real one lacks, so this one's may not be real."]}, "run_times": {"this_property": ["r²SCAN single point with electric field gradients, 2 runs (16 atoms, spin-polarised): 81 s (288 k-points) and 1.8 min (640 k-points) on 16 vCPUs (AMD EPYC).", "r²SCAN single point (16 atoms, 288 k-points, spin-polarised): 1.7 min on 16 vCPUs (AMD EPYC).", "Together these used 77 vCPU-minutes."]}}